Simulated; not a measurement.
{"fragment": "H", "formula": "H", "covered_by": "(Cp)*, 6 in the cell, or 3.7 a nm²", "abbreviations": {"Cp": "cyclopentadienyl, C5H5"}, "face": "NiAl(110)", "about": "Part of a network of reactions for the thermal atomic layer deposition of NiAl on itself. The slab was cut from the crystal at rev-vdW-DF2's lattice (a = 2.881 Å), and is 6.2 Å thick, with its lowest 50% of atoms held and Al and Ni outermost. In rev-vdW-DF2 it had the lowest surface energy of 8 endings of 5 low-index faces that aren't polar, each in its smallest cell, at chemical potentials midway between those of the film's equilibria with its two neighbouring solids. In rev-vdW-DF2's tests of this slab with Cl, CO and an adatom, a finer k-mesh than the energies' moved an energy of adsorption by up to 0.02 eV (1.2%), a wider cell (where the site was the same) by 0.01 eV (1.1%), and more held layers by 0.04 eV (2.9%), where the percentages are of those energies' mean size.", "method": "Plane-wave PAW DFT in our DFT code. rev-vdW-DF2 made the structures and vibrations, from starts that learned potentials proposed, and r²SCAN+rVV10, optB88-vdW and RPBE are single points on those structures. optB88-vdW is close kin to rev-vdW-DF2, so their agreement shows little. RPBE has no dispersion, so it binds large fragments too weakly, to the slab and to each other. A star marks what is adsorbed. Energies are electronic, with no zero-point energy unless they say so. PET-MAD ran with D3 dispersion. The slab is Al56Ni56, with its lowest 56 atoms held, in a cell of 1.64 nm² by 22.5 Å, with a dipole correction. Its k-mesh is 2×2 shifted for structures and 3×3 for energies, which are extrapolated from a Gaussian smearing of 0.2 eV. Each energy had a search for lower electronic states. rev-vdW-DF2's also tested for a magnet, and the other methods have spin only where it found one. In a bond or a structure the slab's atoms are marked (s) and the layer's (l), and z is from the slab's highest atom under the layer alone. Atoms count as bonded within 1.22 times the sum of their covalent radii plus 0.1 Å, and hollows of different stacking aren't told apart. Wavenumbers are with the slab held still, so by the reduced mass the stretch of a bond to one of its atoms is too low, by up to about half where that atom is much the lighter. The layer is held still too, so the stretch of a heavy atom's bond to one of its light atoms can be several times too low. The layer's copies are spectators, and whatever the equation names is added to them. Every structure has that same count, which stay whole on the slab but are arranged anew, and its energy is taken against the layer alone, as its own search arranged it, which needn't be the lowest way. What is added can squeeze the spectators into the rest of a small cell, which can cost more than on a wide face at this coverage. Only a metal atom that is added, bare or in a complex, may bond to spectators, and not if one of its ligands is their like. Any other bond to one counts as another species, and so as another step. Whether such a layer would form, or last at a process's temperature, isn't tested here.", "the_layer_alone_in_rev-vdW-DF2": {"copies_by_their_bonds": {"C to 1 Al (×2); C to 1 Ni": 3, "C to 1 Al; C to 1 Ni": 2, "C to 1 Al (×2); C to 1 Al and 1 Ni": 1}}, "known_errors": ["Against 9 binding energies of H, O and small molecules on Ru, Rh and Ir, derived from measurements, the mean absolute error was 0.33 eV (29% of the mean size) in rev-vdW-DF2, 0.49 (43%) in r²SCAN+rVV10, 0.33 (29%) in optB88-vdW and 0.29 (25%) in RPBE. In rev-vdW-DF2, all of them were too strong. RPBE's error is mostly that of NH₃ and two alkanes, which it binds too weakly or not at all. In rev-vdW-DF2, 7 differences between them of over 0.2 eV (0.61 on average) were 25% off, and 100% had the right sign. So rev-vdW-DF2 missed our pass mark (0.2 eV and 25%, with differences under 50% off and 85% right in sign). Trends between faces are barely tested. No measured case had a halogen, a precursor or a large ligand, or was on Mo or a compound.", "That check is of clean faces. Among spectators only two values were checked, water's binding among O on Ru and CO's barrier to burning among O on Rh (with 0.44 of a layer, against the measured 0.5), and the mean absolute error was 0.18 eV (20% of the mean size) in rev-vdW-DF2, 0.33 (37%) in r²SCAN+rVV10, 0.18 (21%) in optB88-vdW and 0.27 (30%) in RPBE. These are too few for a pass.", "A lower arrangement may exist. A fragment that is no step's reactant has seldom had such a start.", "Of 161 random states and tops on covered faces, a search twice as long from another seed found one lower by over 0.1 eV for 29 (18%), by 1.12 eV at most, and only a higher one for 25. It found one for 1 of the 2 that had none.", "In 14 random cases with no spin in the narrower cells, VASP's r²SCAN+rVV10 gave the saddles' heights over their two ends within 0.008 eV of this program's on average (1.0% of their mean size), and 0.04 eV at worst."], "search": "The learned potential PET-MAD relaxed 70 starts, and then 32 changes to the lowest. Some were set aside, as it bonded to a spectator (12 starts); a spectator rose out of contact with the slab (8 starts). Another learned potential relaxed the lowest again. DFT relaxed 4 of the proposed structures.", "reaction": "0.5 H2(g) → H*", "its_energy_eV": {"covered": {"rev-vdW-DF2": -0.29, "r²SCAN+rVV10": -0.43, "optB88-vdW": -0.22, "RPBE": -0.13, "range": "0.30 eV, 112% of their mean size (0.21 eV without RPBE)", "signs": "agree"}, "clean": {"rev-vdW-DF2": -0.31, "r²SCAN+rVV10": -0.45, "optB88-vdW": -0.25, "RPBE": -0.18}}, "rise_from_the_clean_face_eV": {"rev-vdW-DF2": 0.02, "r²SCAN+rVV10": 0.02, "optB88-vdW": 0.03, "RPBE": 0.04, "range": "0.02 eV, of values near zero (0.01 eV without RPBE)", "signs": "too near zero to tell"}, "in_rev-vdW-DF2": {"bonded": "H to 1 Al and 2 Ni", "bonded_on_the_clean_face": "H to 1 Al and 2 Ni", "bonds_to_the_slab_Å": {"H1–Ni(s)": [1.7, 1.71], "H1–Al(s)": [1.95]}, "bader_charge_e": -0.44, "work_function_eV": {"the_layer_alone": 3.99, "with_it": 3.97}, "wavenumbers_cm-1": "580 938 1098", "to_the_nearest_spectators_Å": ["H1–H(l) 2.85", "H1–C(l) 2.93", "H1–H(l) 3.36"], "structure_Å": "H1 0.00 0.00 0.70; Al(s) 1.05 -1.41 -0.15; Ni(s) 0.93 1.06 -0.26; Ni(s) -1.27 -0.50 -0.32; H(l) -1.11 -2.06 2.32; C(l) -1.46 1.02 3.03; H(l) 1.03 2.46 2.74"}, "notes": ["Some of the clean face's values are from a cell of another width."], "run_times": ["a search for a fragment's layers with the learned potential PET-MAD (212 atoms): 7,617 s on 16 vCPUs (AMD EPYC).", "anneals by molecular dynamics, and relaxations with a learned potential, and not DFT (172 atoms): 111 s on one shared H100.", "relaxations with a learned potential, and not DFT, 2 runs (172 to 173 atoms): 2 to 4 s each on one shared H100.", "rev-vdW-DF2 relaxation of a slab in our DFT code, 8 runs (172 to 173 atoms): 353 to 647 s each on 16 vCPUs (AMD EPYC, Intel Xeon).", "rev-vdW-DF2 single point on a slab in our DFT code, with a search for lower electronic states, 5 runs (172 to 173 atoms): 44 to 1,130 s each on 16 vCPUs (AMD EPYC, Intel Xeon).", "a search for a fragment's poses with the learned potential PET-MAD (113 atoms): 78 s on 16 vCPUs (Intel Xeon).", "a search for a fragment's poses among spectators with the learned potential PET-MAD (173 atoms): 1,476 s on 16 vCPUs (Intel Xeon).", "r²SCAN+rVV10 single point on a slab in our DFT code, with a search for lower electronic states, 2 runs (172 to 173 atoms): 258 to 508 s each on 16 vCPUs (AMD EPYC, Intel Xeon).", "optB88-vdW single point on a slab in our DFT code, with a search for lower electronic states, 2 runs (172 to 173 atoms): 72 to 112 s each on 16 vCPUs (AMD EPYC).", "RPBE single point on a slab in our DFT code, with a search for lower electronic states, 2 runs (172 to 173 atoms): 91 to 129 s each on 16 vCPUs (AMD EPYC, Intel Xeon).", "rev-vdW-DF2 force constants of an adsorbate by finite differences in our DFT code (173 atoms): 219 s on 16 vCPUs (Intel Xeon)."]}